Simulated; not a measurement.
{"formula": "Sr2TbRuO6", "space_group": "P2_1/c", "property": "infrared spectrum", "method": {"name": "r²SCAN, from the harmonic vibrations at Γ and the Born charges, with those charges from Berry phases, and with the electronic permittivity in HSE06", "program": "our DFT code", "known_error": "In our tests of r²SCAN on 200 measured infrared and Raman lines of 41 crystals, half of the frequencies were within 1.6% and nine in ten within 7%, soft ones worst, but no intensity was compared with a measurement; none of those tests used our PAW files with 4f in the core or was on a magnet."}, "notes": ["In our tests HSE06's electronic permittivity was 5% below the measured one in MnO, and 7 to 25% below PBEsol+U's in four oxides.", "By symmetry, the optical modes are 12Ag + 12Bg, seen in Raman spectra alone; and 17Au + 16Bu, seen in infrared spectra alone.", "Only a few kinds of bond are examined in naming a mode's motion, so it may also stretch others.", "The lines are at their harmonic, transverse frequencies. Stability away from Γ wasn't calculated. Intensities are areas, averaged over directions and for a mole of the formula as it's written. A relative one has the largest as 100, and is null where symmetry forbids the line. Brackets give the direction of the field that is absorbed. Only the main shares of the kinetic energy are given.", "The remaining notes are on the crystal's structure and ground state.", "Tb is calculated as trivalent, with its 4f electrons held in the core, so their moment and levels are left out. Its PAW file is pslibrary's, regenerated with an added f projector that was set by agreement with VASP.", "Tb's filled 4f level can really lie above the anions' bands, and narrow the gap greatly.", "r²SCAN can choose the wrong magnetic order, or give one to a crystal that really has none."], "caution": "Some of these results are doubtful; see the notes after them.", "structure": {"cell": {"a": 5.777, "b": 5.828, "c": 9.99, "beta": 124.94}, "sites": [["Sr", "4e", 0.259, 0.0357, 0.7507], ["Tb", "2a", 0, 0, 0], ["Ru", "2d", 0.5, 0, 0.5], ["O", "4e", 0.1931, 0.019, 0.2677], ["O", "4e", 0.2703, 0.698, 0.0386], ["O", "4e", 0.3459, 0.23, 0.0408]], "relaxed_in": "r²SCAN", "starting_structure": "a measured one from the Crystallography Open Database"}, "values": {"infrared_active_lines": 33, "strongest_line_cm-1": 515, "its_intensity_km_per_mol": 2136, "total_intensity_km_per_mol": 12530, "highest_polar_longitudinal_frequency_cm-1": 727, "lines": [{"frequency_cm-1": 82, "symmetry": "Au (∥ b)", "relative_intensity": 0, "raman_active": false, "kinetic_energy": "Sr 44%, Tb 36%"}, {"frequency_cm-1": 88, "symmetry": "Bu (⊥ b)", "relative_intensity": 0, "raman_active": false, "kinetic_energy": "Tb 51%, Sr 38%"}, {"frequency_cm-1": 98, "symmetry": "Ag", "relative_intensity": null, "raman_active": true, "kinetic_energy": "Sr 83%, O 17%"}, {"frequency_cm-1": 101, "symmetry": "Au (∥ b)", "relative_intensity": 0, "raman_active": false, "kinetic_energy": "Sr 78%, Tb 17%"}, {"frequency_cm-1": 111, "symmetry": "Bg", "relative_intensity": null, "raman_active": true, "kinetic_energy": "Sr 94%"}, {"frequency_cm-1": 113, "symmetry": "Ag", "relative_intensity": null, "raman_active": true, "kinetic_energy": "Sr 56%, O 44%"}, {"frequency_cm-1": 117, "symmetry": "Bu (⊥ b)", "relative_intensity": 2, "raman_active": false, "kinetic_energy": "Sr 44%, Ru 31%, O 18%"}, {"frequency_cm-1": 121, "symmetry": "Au (∥ b)", "relative_intensity": 0, "raman_active": false, "kinetic_energy": "Tb 60%, Ru 22%"}, {"frequency_cm-1": 122, "symmetry": "Au (∥ b)", "relative_intensity": 2, "raman_active": false, "kinetic_energy": "Sr 45%, Tb 25%, Ru 21%"}, {"frequency_cm-1": 128, "symmetry": "Ag", "relative_intensity": null, "raman_active": true, "kinetic_energy": "Sr 95%"}, {"frequency_cm-1": 131, "symmetry": "Bu (⊥ b)", "relative_intensity": 7, "raman_active": false, "kinetic_energy": "Sr 62%, Tb 20%"}, {"frequency_cm-1": 139, "symmetry": "Bg", "relative_intensity": null, "raman_active": true, "kinetic_energy": "Sr 95%"}, {"frequency_cm-1": 144, "symmetry": "Au (∥ b)", "relative_intensity": 5, "raman_active": false, "kinetic_energy": "Sr 62%, Tb 20%"}, {"frequency_cm-1": 145, "symmetry": "Bu (⊥ b)", "relative_intensity": 4, "raman_active": false, "kinetic_energy": "Sr 62%, Tb 22%"}, {"frequency_cm-1": 145, "symmetry": "Bg", "relative_intensity": null, "raman_active": true, "kinetic_energy": "O 65%, Sr 35%", "motion": "turns RuO₆ groups"}, {"frequency_cm-1": 150, "symmetry": "Bg", "relative_intensity": null, "raman_active": true, "kinetic_energy": "Sr 51%, O 49%"}, {"frequency_cm-1": 155, "symmetry": "Bg", "relative_intensity": null, "raman_active": true, "kinetic_energy": "O 87%", "motion": "turns RuO₆ groups"}, {"frequency_cm-1": 170, "symmetry": "Ag", "relative_intensity": null, "raman_active": true, "kinetic_energy": "Sr 56%, O 44%"}, {"frequency_cm-1": 183, "symmetry": "Au (∥ b)", "relative_intensity": 23, "raman_active": false, "kinetic_energy": "O 37%, Tb 36%, Ru 26%"}, {"frequency_cm-1": 190, "symmetry": "Bu (⊥ b)", "relative_intensity": 31, "raman_active": false, "kinetic_energy": "Tb 52%, O 33%"}, {"frequency_cm-1": 194, "symmetry": "Bu (⊥ b)", "relative_intensity": 36, "raman_active": false, "kinetic_energy": "Tb 48%, O 34%, Ru 16%"}, {"frequency_cm-1": 203, "symmetry": "Au (∥ b)", "relative_intensity": 11, "raman_active": false, "kinetic_energy": "Tb 34%, O 32%, Ru 32%", "motion": "shifts RuO₆ groups"}, {"frequency_cm-1": 203, "symmetry": "Bu (⊥ b)", "relative_intensity": 8, "raman_active": false, "kinetic_energy": "O 35%, Tb 27%, Ru 21%"}, {"frequency_cm-1": 210, "symmetry": "Au (∥ b)", "relative_intensity": 2, "raman_active": false, "kinetic_energy": "O 40%, Tb 28%, Sr 17%"}, {"frequency_cm-1": 216, "symmetry": "Ag", "relative_intensity": null, "raman_active": true, "kinetic_energy": "O 96%", "motion": "turns RuO₆ groups"}, {"frequency_cm-1": 247, "symmetry": "Ag", "relative_intensity": null, "raman_active": true, "kinetic_energy": "O 96%", "motion": "turns RuO₆ groups"}, {"frequency_cm-1": 262, "symmetry": "Bg", "relative_intensity": null, "raman_active": true, "kinetic_energy": "O 91%", "motion": "turns RuO₆ groups"}, {"frequency_cm-1": 265, "symmetry": "Au (∥ b)", "relative_intensity": 0, "raman_active": false, "kinetic_energy": "O 88%", "motion": "bends RuO₆ groups"}, {"frequency_cm-1": 267, "symmetry": "Au (∥ b)", "relative_intensity": 0, "raman_active": false, "kinetic_energy": "O 92%", "motion": "bends RuO₆ groups"}, {"frequency_cm-1": 277, "symmetry": "Bu (⊥ b)", "relative_intensity": 1, "raman_active": false, "kinetic_energy": "O 92%", "motion": "bends RuO₆ groups"}, {"frequency_cm-1": 287, "symmetry": "Bu (⊥ b)", "relative_intensity": 0, "raman_active": false, "kinetic_energy": "O 88%", "motion": "bends RuO₆ groups"}, {"frequency_cm-1": 307, "symmetry": "Au (∥ b)", "relative_intensity": 6, "raman_active": false, "kinetic_energy": "O 91%", "motion": "bends RuO₆ groups"}, {"frequency_cm-1": 329, "symmetry": "Ag", "relative_intensity": null, "raman_active": true, "kinetic_energy": "O 99%", "motion": "bends RuO₆ groups"}, {"frequency_cm-1": 333, "symmetry": "Bu (⊥ b)", "relative_intensity": 0, "raman_active": false, "kinetic_energy": "O 88%", "motion": "bends RuO₆ groups"}, {"frequency_cm-1": 348, "symmetry": "Au (∥ b)", "relative_intensity": 37, "raman_active": false, "kinetic_energy": "Ru 51%, O 46%", "motion": "bends RuO₆ groups"}, {"frequency_cm-1": 354, "symmetry": "Bg", "relative_intensity": null, "raman_active": true, "kinetic_energy": "O 98%", "motion": "bends RuO₆ groups"}, {"frequency_cm-1": 359, "symmetry": "Bu (⊥ b)", "relative_intensity": 41, "raman_active": false, "kinetic_energy": "O 52%, Ru 45%", "motion": "bends RuO₆ groups"}, {"frequency_cm-1": 365, "symmetry": "Bu (⊥ b)", "relative_intensity": 52, "raman_active": false, "kinetic_energy": "O 56%, Ru 41%", "motion": "bends RuO₆ groups"}, {"frequency_cm-1": 382, "symmetry": "Bu (⊥ b)", "relative_intensity": 4, "raman_active": false, "kinetic_energy": "O 67%, Ru 28%", "motion": "bends RuO₆ groups"}, {"frequency_cm-1": 385, "symmetry": "Bg", "relative_intensity": null, "raman_active": true, "kinetic_energy": "O 100%", "motion": "bends RuO₆ groups"}, {"frequency_cm-1": 393, "symmetry": "Ag", "relative_intensity": null, "raman_active": true, "kinetic_energy": "O 100%", "motion": "bends RuO₆ groups"}, {"frequency_cm-1": 393, "symmetry": "Au (∥ b)", "relative_intensity": 2, "raman_active": false, "kinetic_energy": "O 68%, Ru 28%", "motion": "bends RuO₆ groups"}, {"frequency_cm-1": 399, "symmetry": "Ag", "relative_intensity": null, "raman_active": true, "kinetic_energy": "O 100%", "motion": "bends RuO₆ groups"}, {"frequency_cm-1": 425, "symmetry": "Bg", "relative_intensity": null, "raman_active": true, "kinetic_energy": "O 100%", "motion": "bends RuO₆ groups"}, {"frequency_cm-1": 427, "symmetry": "Au (∥ b)", "relative_intensity": 0, "raman_active": false, "kinetic_energy": "O 85%", "motion": "bends RuO₆ groups"}, {"frequency_cm-1": 510, "symmetry": "Bu (⊥ b)", "relative_intensity": 14, "raman_active": false, "kinetic_energy": "O 91%", "motion": "stretches Ru–O antisymmetrically"}, {"frequency_cm-1": 515, "symmetry": "Au (∥ b)", "relative_intensity": 100, "raman_active": false, "kinetic_energy": "O 93%", "motion": "stretches Ru–O antisymmetrically"}, {"frequency_cm-1": 526, "symmetry": "Bu (⊥ b)", "relative_intensity": 98, "raman_active": false, "kinetic_energy": "O 93%", "motion": "stretches Ru–O antisymmetrically"}, {"frequency_cm-1": 526, "symmetry": "Au (∥ b)", "relative_intensity": 7, "raman_active": false, "kinetic_energy": "O 90%", "motion": "stretches Ru–O antisymmetrically"}, {"frequency_cm-1": 531, "symmetry": "Bu (⊥ b)", "relative_intensity": 88, "raman_active": false, "kinetic_energy": "O 93%", "motion": "stretches Ru–O antisymmetrically"}, {"frequency_cm-1": 546, "symmetry": "Au (∥ b)", "relative_intensity": 0, "raman_active": false, "kinetic_energy": "O 83%, Ru 17%", "motion": "stretches Ru–O antisymmetrically"}, {"frequency_cm-1": 565, "symmetry": "Bg", "relative_intensity": null, "raman_active": true, "kinetic_energy": "O 100%", "motion": "stretches Ru–O antisymmetrically"}, {"frequency_cm-1": 566, "symmetry": "Ag", "relative_intensity": null, "raman_active": true, "kinetic_energy": "O 100%", "motion": "stretches Ru–O antisymmetrically"}, {"frequency_cm-1": 574, "symmetry": "Ag", "relative_intensity": null, "raman_active": true, "kinetic_energy": "O 100%", "motion": "stretches Ru–O antisymmetrically"}, {"frequency_cm-1": 691, "symmetry": "Bg", "relative_intensity": null, "raman_active": true, "kinetic_energy": "O 99%", "motion": "stretches Ru–O antisymmetrically"}, {"frequency_cm-1": 733, "symmetry": "Bg", "relative_intensity": null, "raman_active": true, "kinetic_energy": "O 100%", "motion": "stretches Ru–O symmetrically"}, {"frequency_cm-1": 758, "symmetry": "Ag", "relative_intensity": null, "raman_active": true, "kinetic_energy": "O 100%", "motion": "stretches Ru–O symmetrically"}]}, "ground_state": {"method": "r²SCAN", "program": "our DFT code", "energy_above_hull_meV_per_atom": 0, "magnetic_order_without_4f_moments": "antiferromagnetic"}, "notes_on_the_results": {"notes": ["The second strongest line, at 526 cm⁻¹, is 98% as strong as the strongest, so a small error could make them change places.", "The Born charges, as means over directions and each element's atoms, are 2.48 for Sr, 5.27 for Tb, 6.14 for Ru and −2.73 for O. A line's dipole needn't follow from the mean Born charges, since their principal values run from −4.81 to −1.59 for O.", "The remaining notes are on the crystal's structure and ground state.", "Without a U, the gap in r²SCAN of a compound with moments on an open d shell can be several times too narrow.", "The ground state leaves out spin–orbit coupling, which is strong on Ru, and can change or remove the moments, and with them the order and any gap."]}, "run_times": {"this_property": ["Our DFT code, r²SCAN finite-difference Γ-point phonons with their ground state (20 atoms, 90 k-points, spin-polarised): 35 min on 16 vCPUs (AMD EPYC).", "Our DFT code, r²SCAN single point with Berry-phase polarisation, 31 runs (20 atoms, 245 k-points, spin-polarised): 29 to 71 s each on 16 vCPUs (AMD EPYC), summing to 29 min.", "Our DFT code, HSE06 single point (20 atoms, 36 k-points, spin-polarised): 8.4 min on 16 vCPUs (AMD EPYC).", "Our DFT code, HSE06 DFPT permittivity and Born charges with their ground state (20 atoms, 36 k-points, spin-polarised): 38 min on 32 vCPUs (AMD EPYC).", "Together these used 39 vCPU-hours."]}}